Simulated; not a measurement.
{"formula": "NaLi2VSe4", "space_group": "I-42m", "property": "band gap", "method": {"name": "HSE06, without phonons or spin–orbit coupling, but for the values that name the coupling", "program": "dft", "known_error": "We have no test on such crystals, and in our tests on other compounds of early transition metals HSE06 was usually wider than the measured gap, mostly an edge of absorption, by 0.4 to 1.0 eV."}, "notes": ["HSE06's band edges were sought on its k-mesh, at points where the ground state's bands lie at or near their edges, and where its own levels pointed to a narrower gap. So a place that symmetry doesn't fix is usually taken from those bands, and is only rough.", "Coordinates of k are in the reciprocal axes of the conventional cell."], "structure": {"cell": {"a": 6.39, "c": 9.657}, "sites": [["Na", "2a", 0, 0, 0], ["Li", "4d", 0, 0.5, 0.25], ["V", "2b", 0, 0, 0.5], ["Se", "8i", 0.2075, 0.2075, 0.3666]], "relaxed_in": "r²SCAN+rVV10", "starting_structure": "a calculated one from the Alexandria database"}, "values": {"band_gap_eV": 1.9, "gap_type": "indirect", "valence_top_at": "zone-boundary point k = (0.5, 0.5, 0)", "conduction_bottom_at": "zone-boundary point k = (0, 0, 1)", "least_direct_gap_eV": 2.18, "least_direct_gap_at": "near k = (0.14, 0, 1)", "band_gap_with_spin_orbit_eV": 1.89}, "ground_state": {"method": "r²SCAN+rVV10", "program": "dft", "energy_above_hull_meV_per_atom": 62, "band_gap_eV": 1.26, "magnetic_order": "none"}, "notes_on_the_results": {"notes": ["The gap with spin–orbit coupling is HSE06's, less the 0.01 eV that the coupling takes from the gap in r²SCAN on this structure."]}, "run_times": {"this_property": ["HSE06 single point with band energies (8 atoms, 75 k-points, bands at 7 k-points): 31 s on 16 vCPUs (Intel Xeon).", "r²SCAN single point, 2 runs (8 atoms): 7 s (75 k-points) and 10 s (200 k-points) on 4 vCPUs (Intel Xeon).", "r²SCAN single point with band energies, 3 runs (8 atoms, 75 k-points): from 8 s (bands at 21 k-points) to 16 s (bands at 60 k-points) on 4 vCPUs (Intel Xeon), summing to 33 s.", "r²SCAN+SOC single point with band energies (8 atoms, 75 k-points, with a search for the band edges over many further k-points): 33 s on 16 vCPUs (Intel Xeon).", "Together these used 20 vCPU-minutes.", "Of these, the runs added for a study of the band edges with spin–orbit coupling (methods run: r²SCAN, r²SCAN+SOC) used 12 vCPU-minutes.", "A calculation may also rest on runs that weren't added for it."]}}